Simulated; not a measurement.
{"formula": "CuMnSbO6", "space_group": "P4_2nm", "property": "electric field gradients and quadrupole couplings", "method": {"name": "r²SCAN+U (U = 3 eV on Cu and 1.7 eV on Mn)", "program": "dft", "known_error": "In our tests on 74 crystals, none a known magnet or with a U, 83 quadrupole couplings lay typically 10% from the measured ones, but small ones can be far off, and in four salts with nearly degenerate d orbitals Fe's Mössbauer splittings were mostly 1.6 to 3 times too large."}, "notes": ["The gradients are for atoms at rest. Vzz is the tensor's principal value of largest size. A coupling is the size of eQVzz/h, for the isotope's tabulated quadrupole moment Q (Stone, IAEA, INDC(NDS)-0833, 2021). A site's number counts its element's sites in the structure's order.", "Spin–orbit coupling is left out, which can move the gradients at and beside Sb. In our tests it moved some heavy elements' by next to nothing, and Bi's in Bi₂Se₃ by over half.", "The gradients are those of the magnetic state, whose order, uneven filling of the orbitals or slight distortion can give a site a gradient or an asymmetry that the structure's symmetry forbids. Where it makes a site's atoms differ, the largest is given. An NQR line leaves out the hyperfine field of that order, which would split it.", "The remaining notes are on the crystal's structure and ground state.", "In our tests on ten oxides and oxychlorides of divalent Cu, the gap in r²SCAN with a U missed measured ones by 0.4 eV on average, and was from 1.0 too narrow to 0.4 too wide.", "r²SCAN+U can choose the wrong magnetic order, or give one to a crystal that really has none.", "Where Cu is beyond divalent, the gap and the moments can be false: r²SCAN with a U gave both to LaCuO₃, whose films are paramagnetic metals (Wang et al., arXiv:2504.07369, 2025)."], "caution": "The crystal's structure or ground state is in some doubt; see the notes after the results.", "values": {"sites": {"Cu": {"Vzz_1e21_V_per_m2": 0.56, "asymmetry": 0.47, "Vzz_axis": "at 21° to its shortest bond (to O)", "isotope": "63Cu", "quadrupole_coupling_size_MHz": 2.97, "highest_NQR_line_MHz": 1.54}, "Mn": {"Vzz_1e21_V_per_m2": 1.09, "asymmetry": 0.73, "isotope": "55Mn", "quadrupole_coupling_size_MHz": 8.71, "highest_NQR_line_MHz": 2.41}, "Sb": {"Vzz_1e21_V_per_m2": -5.76, "asymmetry": 0.18, "isotope": "121Sb", "quadrupole_coupling_size_MHz": 75.6, "highest_NQR_line_MHz": 22.5}, "O1": {"Vzz_1e21_V_per_m2": -12.3, "asymmetry": 0.34, "isotope": "17O", "quadrupole_coupling_size_MHz": 7.61, "highest_NQR_line_MHz": 2.23}, "O2": {"Vzz_1e21_V_per_m2": -13.4, "asymmetry": 0.08, "isotope": "17O", "quadrupole_coupling_size_MHz": 8.3, "highest_NQR_line_MHz": 2.49}, "O3": {"Vzz_1e21_V_per_m2": -13.7, "asymmetry": 0.24, "isotope": "17O", "quadrupole_coupling_size_MHz": 8.47, "highest_NQR_line_MHz": 2.51}}}, "structure": {"cell": {"a": 4.518, "c": 8.989}, "sites": [["Cu", "2a", 0, 0, 0], ["Mn", "2a", 0, 0, 0.332], ["Sb", "2a", 0, 0, 0.6674], ["O", "4c", 0.1894, 0.1894, 0.1717], ["O", "4c", 0.1918, 0.1918, 0.495], ["O", "4c", 0.2014, 0.2014, 0.8332]], "relaxed_in": "r²SCAN+U (U = 3 eV on Cu and 1.7 eV on Mn)", "starting_structure": "a calculated one from the Alexandria database"}, "ground_state": {"method": "r²SCAN+U", "program": "dft", "energy_above_hull_meV_per_atom": 61, "magnetic_order": "antiferromagnetic"}, "notes_on_the_results": {"notes": ["By Löwdin's projections, Cu's d orbitals hold 8.97 electrons, and dxy + dx²−y² − (dxz + dyz)/2 − dz² is +0.04, with z along the axis of Vzz. These counts move charge from anions to cations, so they compare only between sites with like neighbours, and to about 0.03 electron. A positive imbalance makes Vzz more positive, but uneven p orbitals, which aren't counted, often outweigh it.", "The remaining notes are on the crystal's structure and ground state.", "In its magnetic order, a distortion shifts atoms by up to 0.02 Å, which is averaged out in the structure that is given."]}, "run_times": {"this_property": ["r²SCAN+U single point with electric field gradients (36 atoms, 112 k-points, spin-polarised): 72 s on 16 vCPUs (AMD EPYC).", "r²SCAN+U single point (36 atoms, 112 k-points, spin-polarised): 89 s on 16 vCPUs (AMD EPYC).", "Together these used 43 vCPU-minutes."]}}